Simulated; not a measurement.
{"formula": "LaYO3", "space_group": "P2_1/m", "property": "elastic stiffness", "method": {"name": "r²SCAN, from the stresses under strains of about 1% with the atoms relaxed, at 0 K", "program": "dft", "known_error": "In our tests of r²SCAN on semiconductors and insulators without moments, the bulk modulus was typically 6% from the measured one (167 crystals), and the shear modulus 4%, mostly too high (57)."}, "notes": ["The constants are the independent ones, in Voigt's notation, with x along a and y in the plane of a and b.", "The first three moduli are a polycrystal's, as Hill's means of Reuss's and Voigt's bounds, and they give the sound speeds and the Debye temperature. The hydrostatic bulk modulus is a single crystal's, in the limit of zero pressure. The minimum conductivity is Cahill's estimate of what vibrations alone would carry in the same solid fully disordered, at high temperature, and isn't the crystal's.", "An elastically stable crystal can still have unstable vibrations.", "The remaining notes are on the crystal's structure and ground state.", "The gap in r²SCAN is typically 20 to 30% too narrow, by our tests."], "caution": "The crystal's structure or ground state is in some doubt; see the notes after the results.", "values": {"bulk_modulus_GPa": 85.7, "shear_modulus_GPa": 38.6, "young_modulus_GPa": 101, "poisson_ratio": 0.3, "elastically_stable": true, "elastic_constants_GPa": {"C11": 148, "C12": 56.5, "C13": 41.9, "C22": 156, "C23": 70.4, "C33": 152, "C44": 64.1, "C55": 18.3, "C66": 39.5, "C15": 6.4, "C25": 2.7, "C35": 15.4, "C46": -11.7}, "density_g_per_cm3": 4.9, "hydrostatic_bulk_modulus_GPa": 83.2, "bulk_modulus_bounds_GPa": [83.2, 88.1], "shear_modulus_bounds_GPa": [33.7, 43.5], "universal_anisotropy_index": 1.5, "bulk_over_shear_modulus": 2.22, "young_moduli_along_x_y_z_GPa": [124, 111, 108], "linear_compressibilities_along_x_y_z_per_TPa": [4.67, 2.75, 4.6], "longitudinal_sound_speed_km_per_s": 5.29, "transverse_sound_speed_km_per_s": 2.81, "mean_sound_speed_km_per_s": 3.14, "debye_temperature_K": 352, "minimum_lattice_thermal_conductivity_W_per_m_K": 0.86}, "structure": {"cell": {"a": 5.818, "b": 3.965, "c": 8.258, "beta": 100.87}, "sites": [["La", "2e", 0.2248, 0.25, 0.3928], ["Y", "2e", 0.3946, 0.25, 0.833], ["O", "2e", 0.0651, 0.25, 0.6587], ["O", "2e", 0.4341, 0.25, 0.1156], ["O", "2e", 0.5532, 0.25, 0.6183]], "relaxed_in": "r²SCAN", "starting_structure": "a calculated one from the Alexandria database"}, "ground_state": {"method": "r²SCAN", "program": "dft", "energy_above_hull_meV_per_atom": 97, "magnetic_order": "none"}, "notes_on_the_results": {"notes": ["The remaining notes are on the crystal's structure and ground state.", "Another structure of this formula, one from the Materials Project in space group Pnma, lies 81 meV per atom below the crystal."]}, "run_times": {"this_property": ["r²SCAN relaxation in a fixed cell for the elastic constants, 9 runs (10 atoms, 96 k-points): from 10 s to 16 s (both of those: 5 steps) on 16 vCPUs (AMD EPYC), summing to 1.8 min."]}}